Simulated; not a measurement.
{"property": "the formation energy and dipole of a step, from a vicinal face", "crystal": "fcc Pt", "terrace": "(100)", "step": "the step along [010]", "vicinal_face": "(501)", "PBEsol_sizes_ang": {"terraces' width": 9.79, "step's period": 3.92, "step's height": 1.96}, "series": ["The step along [010] on Pt(100), by the terraces' width", "The step along [010] between (100) terraces, on the (501) faces of fcc crystals, by the crystal"], "method": "Plane-wave PAW DFT in VASP 6.6.1, in r²SCAN+rVV10, PBEsol, RPBE and LDA, with the dataset Pt (made for PBE), a cutoff of 400 eV and 0.3 eV of first-order Methfessel–Paxton smearing, from which the energies are extrapolated to none. In rVV10, b is 11.95. PBEsol relaxed the atoms, keeping their symmetry, until no force passed 0.009 eV/Å, with rough real-space projectors and 24 k-points in the whole zone. Each method's energy is a single point on that structure, stretched to the method's own bulk lattice, on 108 k-points in PBEsol and as dense a mesh in the others. Each slab's energy includes a small correction for the truncation of its Ewald sum. The runs have no spin. There is no spin–orbit, zero-point or thermal term. No reconstruction was tried, though some real faces and edges have one.", "definitions": "A vicinal face is a regular staircase of terraces and steps, each one layer high. The step's energy is the face's energy less that of its terraces, for each period or length of step, so it includes the steps' interaction at this spacing. The terraces' part is read from a straight line through the energies of relaxed flat slabs of 4 to 13 layers, whose single points have 1600 k-points, at as many Pt atoms for the area projected on the terrace. That fit, and the mean that gives the terrace's work function, weight the thicker slabs more. The dipole is the fall in the work function from the flat terrace's, times the face's area for each period of step and the vacuum's permittivity, and is positive with its positive end outward. Each slab was cut from the bulk crystal with a centre of inversion, so that its two faces are alike, and no atom is held. Lengths are in Å, and atoms are listed from the outermost in. Neighbours are those within 3.32 Å as cut. An atom's move and the mean change in its distances to them are from the slab as cut. Its d centre is the mean energy of its filled d states, relative to the Fermi level.", "known_errors": "This method missed our check against 13 measured step energies, some of which are free energies at high temperature. r²SCAN+rVV10's median error was 17% (PBEsol 11%, LDA 14%, RPBE 41%), within our mark of 20%, but only 61% of clearly different pairs came in the right order, where we asked for 80%. Its eight values on Cu, Ag, Pt and Pb were all within 20%, and two on TiN(100) within 31%. On Nb(110) it was five times the measured value, whose surface probably held oxygen. Its dipoles were 28% under the measured one on Cu(111), and 76% under on Pt(111). In PBEsol tests, steps' energies on Cu(111), Cu(100), Ru(0001), Mo(110) and Ir(111) stayed within ±1.5% in slabs 16 to 24 Å thick. Al's were up to 17% higher at 18 Å than at 24 Å with a denser k-mesh and wider smearing, and their dipoles were up to 3.5 times as large, or of the other sign. From 24 to 36 Å, four of Al's then stayed within ±3%, though their dipoles still moved by 10 to 28%. One on Ir(110) varied by ±9% from 18 to 30 Å, one on Pb(100) by ±10% from 18 to 24 Å, and one on Pb(111) by ±13% from 18 to 36 Å. On wide terraces of Cu and Ag, a k-mesh 1.7 times as dense each way moved them by 1 to 3%. Relaxing in each method moved those on Cu, Ru, Mo and TiN(100) by at most 0.5%. None of 13 steps found a lower structure when shaken in a cell twice as long.", "step_energy_meV_per_period": {"r²SCAN+rVV10": 217, "PBEsol": 243, "RPBE": 128, "LDA": 268}, "step_energy_meV_per_ang": {"r²SCAN+rVV10": 55.2, "PBEsol": 62.1, "RPBE": 32.0, "LDA": 68.7}, "agreement": "The methods agree on its sign, and their range is 65% of their mean.", "changes_in_PBEsol's_energy_per_period_in_numerical_checks": {"a slab about 13 Å thick in place of 18": "+3 meV (1%)", "a k-mesh about 1.25 times as coarse each way": "+0 meV (0%)", "the two flat slabs of the nearest thicknesses in place of the line through all": "-8 meV (3%)"}, "trial_with_spin": "In r²SCAN+rVV10, on the relaxation's k-mesh and begun with 1 μB on each transition-metal atom, the thinner slab kept no moment over 0.05 μB.", "vicinal_face's_surface_energy_J_per_m2": {"r²SCAN+rVV10": 2.448, "PBEsol": 2.298, "RPBE": 1.626, "LDA": 2.475}, "vicinal_face's_work_function_eV": {"r²SCAN+rVV10": 5.63, "PBEsol": 5.62, "RPBE": 5.35, "LDA": 5.87}, "step_dipole_debye_per_period": {"r²SCAN+rVV10": 0.197, "PBEsol": 0.182, "RPBE": 0.165, "LDA": 0.18}, "change_in_PBEsol's_dipole_on_the_thinner_slab": "-0.002 debye (1%)", "in_PBEsol": {"missing_neighbours_per_period_beyond_the_terraces'": 2.0, "estimate_from_the_terrace's_energy_and_square_roots_of_neighbour_counts_meV_per_period": 599, "fall_in_the_step's_energy_by_relaxation_meV_per_period": 296, "slab": {"face": "(501)", "atoms": {"Pt": 46}, "thickness_in_the_terrace's_layers": 9.2, "cell_ang": [[3.916, 0.0, 0.0], [0.0, 9.985, 0.0], [0.0, 0.0, 29.3]], "upper_face's_atoms_that_lack_neighbours": ["Pt at 2.94 3.18 23.09; 6 neighbours; moved by +0.00 -0.09 -0.20; bonds -3.6%; d centre -2.50 eV", "Pt at 0.98 1.35 22.76; 8 neighbours; moved by +0.00 +0.01 -0.14; bonds -1.5%; d centre -2.69 eV", "Pt at 2.94 9.46 22.43; 8 neighbours; moved by +0.00 +0.05 -0.09; bonds -0.9%; d centre -2.64 eV", "Pt at 0.98 7.52 22.12; 8 neighbours; moved by +0.00 +0.03 -0.02; bonds -1.1%; d centre -2.63 eV", "Pt at 2.94 5.65 21.91; 9 neighbours; moved by +0.00 +0.09 +0.15; bonds +0.1%; d centre -2.64 eV", "Pt at 0.98 3.79 21.45; 11 neighbours; moved by +0.00 +0.14 +0.08; bonds -0.1%; d centre -3.18 eV"]}}, "terrace's_surface_energy_J_per_m2": {"r²SCAN+rVV10": 2.407, "PBEsol": 2.242, "RPBE": 1.607, "LDA": 2.411}, "terrace's_work_function_eV": {"r²SCAN+rVV10": 5.82, "PBEsol": 5.8, "RPBE": 5.51, "LDA": 6.05}, "bulk_lattices_ang": {"r²SCAN+rVV10": {"a": 3.935}, "PBEsol": {"a": 3.917}, "RPBE": {"a": 3.991}, "LDA": {"a": 3.902}}, "run_times": ["r²SCAN+rVV10 fit of a bulk lattice, in VASP (1 atoms): 153 s on 16 vCPUs (AMD EPYC).", "PBEsol fit of a bulk lattice, in VASP (1 atoms): 38 s on 16 vCPUs (AMD EPYC).", "RPBE fit of a bulk lattice, in VASP (1 atoms): 43 s on 16 vCPUs (AMD EPYC).", "LDA fit of a bulk lattice, in VASP (1 atoms): 37 s on 16 vCPUs (AMD EPYC).", "PBEsol relaxation of a slab, in VASP, 2 runs (33 to 46 atoms): 360 to 559 s each on 32 vCPUs (AMD EPYC).", "r²SCAN+rVV10 single point of a slab, in VASP, 2 runs (33 to 46 atoms): 760 to 3,725 s each on 32 vCPUs (AMD EPYC).", "PBEsol relaxation of a slab, in VASP, 10 runs (4 to 13 atoms): 46 to 587 s each on 16 vCPUs (AMD EPYC, Intel Xeon).", "r²SCAN+rVV10 single point of a slab, in VASP, 11 runs (4 to 13 atoms): 153 to 1,645 s each on 16 vCPUs (AMD EPYC).", "PBEsol single point of a slab, in VASP, 4 runs (33 to 46 atoms): 429 to 1,380 s each on 32 vCPUs (AMD EPYC, Intel Xeon).", "PBEsol single point of a slab, in VASP, 19 runs (4 to 13 atoms): 28 to 440 s each on 16 vCPUs (AMD EPYC, Intel Xeon).", "RPBE single point of a slab, in VASP (46 atoms): 1,316 s on 32 vCPUs (Intel Xeon).", "RPBE single point of a slab, in VASP, 10 runs (4 to 13 atoms): 48 to 697 s each on 16 vCPUs (AMD EPYC, Intel Xeon).", "LDA single point of a slab, in VASP, 2 runs (46 atoms): 906 to 1,184 s each on 32 vCPUs (AMD EPYC, Intel Xeon).", "LDA single point of a slab, in VASP, 18 runs (4 to 13 atoms): 49 to 669 s each on 16 vCPUs (AMD EPYC, Intel Xeon)."]}